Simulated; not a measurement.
{"formula": "In2SnS5", "space_group": "P1", "property": "refractive index and optical absorption", "method": {"name": "r²SCAN+rVV10 by independent particles, moved to HSE06's gap, without excitons, local fields, phonons or spin–orbit coupling", "program": "dft", "known_error": "In our tests on 54 crystals with direct gaps over 1.2 eV, it missed the refractive index measured below the gap by 3% on average, while Abbe numbers were about a quarter too high, and absorption near the edge was often only half the measured."}, "notes": ["The onsets share the error of HSE06's gap. In our tests on 150 semiconductors to which it gave 1 to 4 eV, HSE06 missed the measured gap by 0.3 eV on average, and was up to about 1 eV too narrow in ionic ones.", "The remaining notes are on the crystal's structure and ground state.", "The gap in r²SCAN+rVV10 is typically 20 to 30% too narrow, by our tests."], "structure": {"cell": {"a": 6.319, "b": 6.282, "c": 6.729, "alpha": 70.13, "beta": 69.74, "gamma": 69.84}, "sites": [["In", "1a", 0, 0, 0], ["In", "1a", 0.4463, 0.387, 0.8281], ["Sn", "1a", 0.0174, 0.5858, 0.5673], ["S", "1a", 0.0211, 0.6261, 0.9201], ["S", "1a", 0.2252, 0.8394, 0.2766], ["S", "1a", 0.2776, 0.1841, 0.6618], ["S", "1a", 0.6063, 0.2129, 0.1341], ["S", "1a", 0.6743, 0.6027, 0.4927]], "relaxed_in": "r²SCAN+rVV10", "starting_structure": "a calculated one from the Alexandria database"}, "values": {"refractive_index_at_long_wavelengths": 2.33, "electronic_permittivity": 5.41, "refractive_index_at_589_nm": 2.49, "refractive_index_at_589_nm_by_polarisation": {"at 31° from b": 2.34, "at 55° from c": 2.53, "at 24° from a": 2.61}, "birefringence_at_long_wavelengths": 0.233, "birefringence_at_589_nm": 0.265, "abbe_number": null, "onset_of_direct_absorption_at_1_per_μm_eV": 2.5, "onset_above_band_gap_eV": 0.09, "onset_of_direct_absorption_at_10_per_μm_eV": 3.3, "direct_absorption_at_589_nm_per_μm": 0, "efficiency_of_an_ideal_solar_cell_0.5_μm_thick_by_direct_absorption_percent": 11.9}, "ground_state": {"method": "r²SCAN+rVV10", "program": "dft", "energy_above_hull_meV_per_atom": 169, "magnetic_order": "none"}, "notes_on_the_results": {"notes": ["Every transition is moved up by 0.63 eV, which makes the least direct gap 2.41 eV, as in HSE06. That is also its band gap.", "The transition across r²SCAN+rVV10's least direct gap, at Γ, is allowed: its Kane energy 2|p|²/m is 1.59 eV, as a mean over polarisations.", "Some polarisation reaches 1 per μm at 2.42 eV, and at 3.01 eV all of them do, a spread of 0.59 eV. The first polarisation lies at 35° from b and the last at 42° from a, 87° apart.", "Up to 9 eV, the mean ε₂, smoothed by 0.1 eV, has a peak of 7.8 at 6.3 eV.", "The mean index rises by 0.1811 from 656 to 486 nm, for an Abbe number of 8.3, which doesn't count, since the crystal absorbs at or near those wavelengths.", "Sunlight (AM1.5G) offers 7.4 mA/cm² above the band gap of 2.41 eV, of which a film 500 nm thick on a mirror, with no reflection at its front, absorbs 6.1. With only the radiative loss of a perfect absorber with that gap, a film's efficiency would be 11.9%."]}, "run_times": {"this_property": ["HSE06 single point with band energies (8 atoms, 48 k-points, bands at 4 k-points): 15 s on 16 vCPUs (AMD EPYC).", "r²SCAN+rVV10 single point with independent-particle optics (8 atoms, 80 k-points, 76 bands, k·p interpolation between the k-points): 2.1 min on 4 vCPUs (Intel Xeon).", "r²SCAN+rVV10 single point with independent-particle optics (8 atoms, 80 k-points, 1 k-point for the optics, 16 empty bands): 60 s on 4 vCPUs (Intel Xeon).", "Together these used 16 vCPU-minutes."]}}